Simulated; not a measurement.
{"material": "amorphous SiO₂/largely crystalline HfO₂ with an oxide layer of 75% V and 25% Ti", "family": "dipole layers between amorphous silica and largely crystalline hafnia", "design": {"dopant": "V", "codopant": "Ti", "share": 25}, "added_cations_1e14_per_cm2": {"Ti": 1.81, "V": 5.44}, "method": "Learned potentials made this structure. NEP89 quenched the two films, and PET-MAD relaxed them, and then, with every mass set to 25 u, melted the middle of the stack at 5000 K, held it at 3200 K for 4.5 ps, cooled it to 1400 K in 9 ps and then to 100 K, and relaxed it. r²SCAN at 500 eV (PAW, Γ point, dipole correction) then relaxed it for up to 12 steps, towards 0.12 eV/Å. Atoms tagged 0 stayed where the potentials put them, and those tagged 2 moved as one body. The undoped stacks' and crystalline oxides' values were calculated beforehand in the DFT code, with the same PAW files. A threshold shift is the vacuum step of a blank, which is the same stack with a layer of HfO₂, less this stack's.", "check_against_measurements": "This method missed its check: for six elements, differences between mean shifts were 0.32 V off, where 0.25 was allowed and predicting no change gives 0.44. That supports a large change's direction, and not its size. The other quantities are unchecked. Measured with Ti alone, in other stacks: about +0.25 V for 1 nm of its oxide (Maeng et al., Applied Physics Letters 96, 082905, 2010). No measured shift was compared for V.", "limits": "There is no silicon channel, gate metal or fixed charge, and the layer was put at the interface by hand. The potentials have no explicit long-range electrostatics. PET-MAD's energies favour large dipoles more than r²SCAN's do, so it probably exaggerates differences between layers. The slab's free faces can set its gap. The melt's height is fixed by an assumed volume for each oxide, which the added thickness mostly repeats.", "note": "This is one small glass. Its step scatters from glass to glass by 0.6 to 1.2 V, depending on the layer, so only the mean of many is a prediction. A state's shares are as the DFT code divides it among the atoms, and another division would give other shares.", "zero_of_the_shifts": "The blank only adds HfO₂ to HfO₂, which should shift nothing, yet its vacuum step lies 0.26 ± 0.05 V from that of the stack with no layer, for an unknown cause. So the zero of these shifts is unsure by about that much, and those from the blank were mostly more negative than the measured ones. This layer's mean shift is negative from the blank and positive from the stack with no layer, so the calculation doesn't show which way it moves a threshold.", "threshold_shift_of_all_cells_V": {"mean": -0.222, "standard_error": 0.061, "cells": 125, "mean_from_the_stack_with_no_layer": 0.061}, "r2SCAN": {"vacuum_step_hafnia_less_silica_eV": -1.863, "slab_gap_eV": 2.334, "highest_filled_state_shares": {"Si": 0.0, "O": 0.96, "Hf": 0.03, "V": 0.02, "Ti": 0.0}, "lowest_empty_state_shares": {"Si": 0.0, "O": 0.21, "Hf": 0.03, "V": 0.76, "Ti": 0.0}, "threshold_shift_V": -0.049, "largest_force_left_eV_per_angstrom": 0.086, "dopants": {"Ti": {"effective_coordination_number": 4.21, "oxygen_bond_angstrom": 1.844, "share_of_its_oxygens_on_Si": 0.33, "share_of_its_oxygens_on_Hf": 0.22}, "V": {"effective_coordination_number": 3.6, "oxygen_bond_angstrom": 1.709, "share_of_its_oxygens_on_Si": 0.04, "share_of_its_oxygens_on_Hf": 0.65}}, "Si_O_Si_bridges": 46, "oxygens_on_one_Si": 4, "O_O_bonds": 0}, "structure_from_the_learned_potentials": {"cell_angstrom": [10.5, 10.5, 30.0], "elements": "Si Si O O O O Si Si O Si Si Si O O Si O O O O O Si Si Si O Si Si O O Si Si O Si O O O O O Si Si O O O O O O O O O O O Si O Si O O O Si O O O Si O O O O O O O O Si Si O O O O O O O O Hf Hf O Hf Hf O O Hf O O Hf Hf O O O Hf O O O O O O O Hf O O Hf Hf Hf Hf O O Hf Hf O O O Hf Hf O O O O O O Hf O O Hf Hf O O O O Hf O O Hf O O O Hf O Hf O V O O O O V V O O O Ti O V O O O O O O Ti O V O O V O O", "tags": "010100010111011111010101011000001110111100011011101101011010000110011010122222112222222112211212121211111112222112212221112122121212211111221111111111111111111111111111111", "positions_angstrom": [[0.085, 1.847, 6.395], [1.086, 8.222, 9.456], [5.733, 1.923, 9.057], [0.238, 0.866, 11.536], [9.48, 2.924, 5.764], [9.494, 8.159, 6.335], [8.336, 3.964, 6.391], [1.036, 10.027, 12.054], [6.788, 7.422, 6.105], [3.08, 3.378, 11.41], [6.939, 1.834, 10.12], [3.821, 0.546, 12.366], [6.843, 3.628, 5.816], [3.782, 7.504, 11.765], [4.687, 8.616, 11.071], [1.525, 3.173, 11.792], [6.048, 8.642, 11.847], [0.269, 8.985, 13.044], [8.656, 5.58, 6.286], [9.168, 9.783, 17.3], [0.212, 9.227, 6.686], [0.085, 2.495, 11.524], [4.4, 2.756, 8.662], [9.419, 2.864, 12.582], [8.275, 7.118, 6.767], [8.793, 7.305, 9.896], [1.429, 9.15, 10.73], [4.267, 8.167, 5.324], [3.259, 9.254, 6.074], [3.869, 7.798, 8.442], [1.657, 8.867, 5.962], [5.261, 3.991, 6.077], [7.63, 4.75, 13.009], [8.425, 8.653, 10.774], [2.201, 2.58, 16.801], [4.216, 2.88, 5.452], [4.057, 10.105, 11.055], [7.842, 3.246, 12.501], [7.593, 8.736, 12.191], [3.474, 3.323, 9.842], [1.594, 2.156, 5.846], [10.28, 0.24, 6.199], [2.362, 7.375, 8.87], [4.939, 8.072, 9.588], [2.355, 0.081, 12.866], [8.092, 7.309, 8.387], [6.568, 0.735, 11.227], [3.882, 2.136, 12.068], [8.319, 1.519, 9.346], [3.715, 9.208, 7.644], [8.466, 6.062, 12.573], [5.093, 0.332, 13.378], [5.203, 6.975, 6.003], [7.829, 7.443, 13.107], [8.313, 3.641, 7.971], [7.047, 2.154, 13.421], [6.6, 0.695, 12.861], [0.012, 2.103, 7.996], [10.401, 7.167, 9.744], [4.516, 6.73, 7.442], [3.172, 1.799, 6.123], [5.078, 5.465, 5.377], [3.427, 1.845, 7.734], [3.56, 4.824, 11.92], [10.081, 3.265, 10.17], [3.462, 0.288, 5.566], [4.916, 3.97, 7.689], [1.918, 7.335, 15.228], [7.213, 3.189, 10.991], [9.313, 2.744, 8.865], [3.258, 6.259, 12.598], [0.502, 9.185, 8.304], [8.102, 9.422, 21.051], [4.308, 4.262, 22.864], [1.832, 2.506, 24.621], [4.641, 6.011, 24.675], [9.891, 2.504, 24.676], [1.832, 6.009, 24.622], [0.308, 3.986, 18.892], [9.64, 5.83, 19.138], [3.198, 9.508, 23.148], [7.081, 9.51, 24.62], [5.786, 7.757, 24.25], [0.534, 4.253, 24.251], [4.308, 0.759, 22.864], [1.781, 7.759, 22.663], [0.534, 7.755, 24.25], [2.956, 9.535, 20.86], [6.678, 5.077, 15.515], [0.537, 0.754, 24.251], [8.449, 9.507, 23.148], [1.7, 6.569, 12.75], [1.833, 4.704, 15.257], [9.561, 0.756, 22.863], [0.623, 3.927, 16.746], [7.031, 7.755, 22.663], [10.097, 2.163, 17.244], [1.832, 9.506, 24.621], [8.237, 6.199, 20.863], [7.082, 6.01, 24.623], [3.328, 6.378, 17.115], [0.472, 5.913, 20.664], [6.787, 4.228, 20.506], [2.724, 7.773, 19.017], [5.702, 2.575, 20.288], [1.426, 7.755, 20.595], [1.654, 4.09, 20.584], [3.197, 6.01, 23.149], [5.784, 0.757, 24.251], [4.64, 9.507, 24.675], [7.079, 2.506, 24.62], [6.848, 7.702, 20.47], [9.364, 9.568, 19.46], [9.892, 6.005, 24.673], [1.781, 4.258, 22.665], [3.996, 6.216, 14.059], [8.448, 2.504, 23.149], [8.448, 6.005, 23.148], [4.638, 2.511, 24.676], [5.6, 9.679, 20.46], [2.825, 2.5, 21.139], [0.336, 2.469, 20.842], [9.558, 4.253, 22.864], [8.152, 2.483, 21.081], [3.198, 2.51, 23.148], [7.031, 0.757, 22.664], [8.359, 4.204, 19.259], [5.783, 4.259, 24.252], [9.455, 2.39, 19.327], [7.028, 4.259, 22.665], [0.597, 5.853, 17.493], [1.781, 0.76, 22.663], [9.559, 7.756, 22.861], [4.108, 5.984, 19.19], [9.587, 4.267, 15.472], [2.965, 5.942, 20.915], [6.724, 0.934, 20.609], [5.247, 7.688, 19.051], [4.31, 7.759, 22.862], [9.891, 9.505, 24.675], [1.565, 0.783, 20.605], [4.266, 4.304, 15.876], [1.475, 7.67, 17.14], [0.051, 7.851, 18.946], [0.029, 0.368, 16.782], [2.775, 1.251, 18.995], [3.048, 4.088, 18.954], [7.994, 8.061, 18.813], [8.063, 0.796, 19.166], [3.221, 5.616, 15.504], [8.129, 4.738, 16.223], [7.558, 3.325, 17.01], [5.629, 4.778, 18.399], [4.233, 9.955, 18.108], [5.727, 3.824, 16.891], [10.031, 7.768, 15.88], [8.578, 8.021, 16.819], [7.737, 10.063, 13.127], [8.465, 6.101, 17.314], [0.388, 9.47, 20.919], [1.331, 9.717, 17.104], [10.492, 0.495, 15.216], [0.141, 0.646, 19.12], [0.548, 7.372, 13.897], [8.413, 6.087, 10.92], [3.298, 2.517, 18.065], [7.375, 8.23, 15.855], [9.862, 6.074, 13.364], [4.215, 9.127, 19.433], [5.648, 5.912, 20.666], [4.879, 2.243, 17.458]]}, "structure_after_r2SCAN": {"cell_angstrom": [10.5, 10.5, 30.0], "elements": "Si Si O O O O Si Si O Si Si Si O O Si O O O O O Si Si Si O Si Si O O Si Si O Si O O O O O Si Si O O O O O O O O O O O Si O Si O O O Si O O O Si O O O O O O O O Si Si O O O O O O O O Hf Hf O Hf Hf O O Hf O O Hf Hf O O O Hf O O O O O O O Hf O O Hf Hf Hf Hf O O Hf Hf O O O Hf Hf O O O O O O Hf O O Hf Hf O O O O Hf O O Hf O O O Hf O Hf O V O O O O V V O O O Ti O V O O O O O O Ti O V O O V O O", "tags": "010100010111011111010101011000001110111100011011101101011010000110011010122222112222222112211212121211111112222112212221112122121212211111221111111111111111111111111111111", "positions_angstrom": [[0.085, 1.847, 6.395], [1.083, 8.202, 9.438], [5.733, 1.923, 9.057], [0.227, 0.852, 11.539], [9.48, 2.924, 5.764], [9.494, 8.159, 6.335], [8.336, 3.964, 6.391], [1.011, 9.999, 12.03], [6.788, 7.422, 6.105], [3.095, 3.255, 11.432], [6.929, 1.842, 10.13], [3.824, 0.379, 12.412], [6.843, 3.628, 5.816], [4.296, 7.198, 12.159], [4.827, 8.372, 11.202], [1.528, 3.12, 11.799], [6.3, 8.581, 11.687], [0.198, 8.956, 12.981], [8.656, 5.58, 6.286], [8.344, 9.364, 17.459], [0.212, 9.227, 6.686], [0.069, 2.483, 11.525], [4.4, 2.756, 8.662], [9.397, 2.852, 12.583], [8.275, 7.118, 6.767], [8.827, 7.306, 9.865], [1.426, 9.133, 10.712], [4.267, 8.167, 5.324], [3.259, 9.254, 6.074], [3.869, 7.798, 8.442], [1.657, 8.867, 5.962], [5.261, 3.991, 6.077], [7.596, 4.766, 13.018], [8.646, 8.675, 10.772], [1.485, 2.194, 16.838], [4.216, 2.88, 5.452], [4.067, 9.795, 11.231], [7.817, 3.242, 12.522], [7.792, 8.746, 12.176], [3.501, 3.329, 9.869], [1.594, 2.156, 5.846], [10.28, 0.24, 6.199], [2.362, 7.375, 8.87], [4.854, 7.88, 9.685], [2.322, -0.002, 12.897], [8.092, 7.309, 8.387], [6.53, 0.737, 11.227], [3.854, 1.937, 11.981], [8.318, 1.528, 9.37], [3.715, 9.208, 7.644], [8.479, 6.016, 12.489], [5.123, 0.257, 13.413], [5.203, 6.975, 6.003], [8.083, 7.46, 13.117], [8.313, 3.641, 7.971], [7.02, 2.14, 13.426], [6.608, 0.672, 12.854], [0.012, 2.103, 7.996], [10.427, 7.099, 9.704], [4.516, 6.73, 7.442], [3.172, 1.799, 6.123], [5.078, 5.465, 5.377], [3.427, 1.845, 7.734], [3.606, 4.63, 12.098], [10.076, 3.264, 10.176], [3.462, 0.288, 5.566], [4.916, 3.97, 7.689], [1.263, 7.058, 15.266], [7.193, 3.193, 11.012], [9.313, 2.744, 8.865], [3.34, 6.076, 12.754], [0.502, 9.185, 8.304], [7.31, 8.965, 21.176], [3.508, 3.803, 22.991], [1.031, 2.048, 24.749], [3.84, 5.553, 24.803], [9.09, 2.046, 24.804], [1.032, 5.55, 24.75], [-0.478, 3.542, 18.982], [8.861, 5.38, 19.255], [2.397, 9.05, 23.276], [6.28, 9.052, 24.748], [4.985, 7.299, 24.378], [-0.266, 3.795, 24.378], [3.508, 0.301, 22.992], [0.98, 7.301, 22.79], [-0.267, 7.297, 24.377], [2.17, 9.097, 20.984], [5.949, 4.523, 15.515], [-0.264, 0.296, 24.379], [7.648, 9.049, 23.276], [1.86, 6.677, 12.54], [1.149, 4.398, 15.374], [8.76, 0.298, 22.991], [-0.099, 3.528, 16.824], [6.23, 7.296, 22.79], [9.374, 1.72, 17.345], [1.031, 9.048, 24.749], [7.445, 5.745, 21.006], [6.282, 5.552, 24.75], [2.592, 5.959, 17.23], [-0.317, 5.447, 20.783], [6.013, 3.765, 20.652], [1.951, 7.333, 19.141], [4.917, 2.125, 20.427], [0.637, 7.295, 20.708], [0.867, 3.638, 20.692], [2.397, 5.552, 23.276], [4.983, 0.299, 24.378], [3.839, 9.049, 24.803], [6.278, 2.048, 24.748], [6.056, 7.247, 20.603], [8.583, 9.116, 19.596], [9.091, 5.547, 24.801], [0.98, 3.8, 22.793], [3.554, 5.908, 14.361], [7.647, 2.046, 23.277], [7.648, 5.547, 23.276], [3.837, 2.053, 24.804], [4.805, 9.215, 20.625], [2.033, 2.046, 21.259], [-0.458, 2.039, 20.954], [8.758, 3.795, 22.992], [7.366, 2.023, 21.208], [2.398, 2.052, 23.276], [6.23, 0.299, 22.792], [7.578, 3.762, 19.407], [4.982, 3.801, 24.379], [8.671, 1.949, 19.428], [6.228, 3.801, 22.793], [-0.131, 5.417, 17.618], [0.98, 0.302, 22.791], [8.759, 7.298, 22.989], [3.341, 5.542, 19.318], [8.887, 3.87, 15.538], [2.181, 5.49, 21.032], [5.936, 0.483, 20.736], [4.47, 7.245, 19.184], [3.509, 7.301, 22.989], [9.09, 9.047, 24.803], [0.772, 0.35, 20.724], [3.54, 3.839, 16.03], [0.668, 7.26, 17.19], [-0.735, 7.394, 19.096], [-0.789, -0.072, 16.893], [1.915, 0.862, 19.07], [2.264, 3.641, 19.054], [7.211, 7.575, 18.947], [7.262, 0.354, 19.295], [2.591, 5.211, 15.654], [7.395, 4.29, 16.274], [6.874, 2.903, 17.143], [4.865, 4.328, 18.482], [3.444, 9.553, 18.294], [5.02, 3.334, 17.017], [9.271, 7.348, 16.196], [7.788, 7.576, 16.993], [7.795, 10.084, 13.097], [7.686, 5.609, 17.42], [-0.395, 9.017, 21.049], [0.521, 9.29, 17.245], [9.654, 0.001, 15.327], [-0.668, 0.204, 19.27], [0.528, 7.235, 13.587], [8.322, 6.107, 10.857], [2.528, 2.092, 18.145], [6.645, 7.721, 15.929], [9.976, 5.845, 13.054], [3.424, 8.675, 19.588], [4.861, 5.443, 20.784], [4.142, 1.787, 17.618]]}, "run_times": ["melt and quench of 2 cells with the learned potential PET-MAD, 64 runs (171 atoms): 2,806 to 5,474 s each on 4 vCPUs (AMD EPYC, Intel Xeon).", "r²SCAN relaxation, 127 runs (171 atoms): 115 to 875 s each on 16 vCPUs (AMD EPYC, Intel Xeon).", "HSE06 single point, 4 runs (171 atoms): 516 to 1,240 s each on 16 vCPUs (AMD EPYC, Intel Xeon)."]}